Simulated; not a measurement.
{"formula": "C8H14CuN4O8", "space_group": "P2_1/c", "property": "band gap", "method": {"name": "HSE06, without phonons or spin–orbit coupling", "program": "dft", "known_error": "In our tests on nine magnetic oxides of copper, HSE06's gap was always wider than the measured one, by 1.4 eV on average."}, "notes": ["Excitations within a partly filled d shell can absorb light far below this gap.", "The remaining notes are on the crystal's structure and ground state.", "r²SCAN binds monovalent Cu in oxides too weakly against divalent Cu and the metal, by about 0.1 eV for each Cu atom in our test against measurement. So it makes Cu₂O unstable against CuO and Cu, though the real one is stable.", "r²SCAN+rVV10 can choose the wrong magnetic order, or give one to a crystal that really has none."], "caution": "The crystal's structure or ground state is in some doubt; see the notes after the results.", "structure": {"cell": {"a": 6.369, "b": 21.436, "c": 4.802, "beta": 108.12}, "sites": [["Cu", "2a", 0, 0, 0], ["C", "4e", 0.0794, 0.1777, 0.363], ["C", "4e", 0.216, 0.1145, 0.103], ["C", "4e", 0.2341, 0.1752, 0.2148], ["C", "4e", 0.325, 0.0794, 0.9226], ["O", "4e", 0.2516, 0.0237, 0.8574], ["O", "4e", 0.2616, 0.5516, 0.9184], ["O", "4e", 0.3405, 0.7202, 0.688], ["O", "4e", 0.4749, 0.1031, 0.8428], ["N", "4e", 0.0204, 0.6216, 0.1644], ["N", "4e", 0.0613, 0.0828, 0.1796], ["H", "4e", 0.0314, 0.2148, 0.4823], ["H", "4e", 0.1337, 0.6039, 0.068], ["H", "4e", 0.309, 0.5211, 0.0772], ["H", "4e", 0.3464, 0.2114, 0.1956], ["H", "4e", 0.3369, 0.7417, 0.5059], ["H", "4e", 0.3841, 0.5646, 0.8462], ["H", "4e", 0.4119, 0.6802, 0.6806]], "relaxed_in": "r²SCAN+rVV10", "starting_structure": "a measured one from the Crystallography Open Database"}, "values": {"band_gap_eV": 4.33, "gap_type": "direct", "valence_top_at": "Γ", "conduction_bottom_at": "Γ", "least_direct_gap_eV": 4.33, "sizes_of_the_largest_moments_within_atomic_spheres_μB": {"Cu": 0.77}}, "ground_state": {"method": "r²SCAN+rVV10", "program": "dft", "energy_above_hull_meV_per_atom": 171, "band_gap_eV": 1.71, "magnetic_order": "ferromagnetic", "kind_of_order_is_decided_in_this_method": false}, "notes_on_the_results": {"notes": ["Both edges belong to the minority spin.", "The remaining notes are on the crystal's structure and ground state.", "Its volume ends 5% smaller than in the measured structure from which it began. The calculation leaves out thermal and zero-point expansion.", "The magnetic order is undecided, since the lowest states are too close to rank with confidence."]}, "run_times": {"this_property": ["HSE06 single point with band energies (70 atoms, 15 k-points, bands at 7 k-points, spin-polarised): 2.0 min on 32 vCPUs (Intel Xeon)."]}}